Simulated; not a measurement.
{"formula": "CaMgCu2P2", "space_group": "P-3m1", "property": "relaxed structure and formation energy", "method": {"name": "r²SCAN", "program": "dft", "known_error": "On compounds other than oxides and halides in our tests, it missed measured formation enthalpies by 0.06 eV per atom and volumes by 1.6% on average. Its competing phases and elements may have used any of our builds. Put on one zero, their energies agreed within 0.13 meV per atom in nine of ten, but about one magnetic run in fifty ended in another state."}, "notes": ["A learned potential took the relaxation's first steps, and DFT finished it. No distortion of lower symmetry was looked for, except any that an order of spins or orbitals brings, so the crystal may be unstable against one.", "The hull is built from a list of measured and predicted phases of these elements, in the same method. Most of those were relaxed by a learned potential and then loosely by DFT, which in a few left the potential's cell as it was.", "In our tests the cohesive energies of 22 transition metals missed by 0.4 eV per atom on average, and a compound carries its elements' errors in proportion.", "Our list of phases has no other structure of this formula, so none was compared."], "caution": "Some of these results are doubtful; see the notes after them.", "values": {"formation_energy_eV_per_atom": -0.746, "energy_above_hull_meV_per_atom": 31, "cohesive_energy_eV_per_atom": 3.81, "band_gap_eV": 0.0, "states_at_fermi_level_per_eV_per_atom": 0.05, "unenhanced_sommerfeld_coefficient_mJ_per_K2_per_mol_of_atoms": 0.12, "density_g_per_cm3": 4.2, "volume_Å3_per_atom": 16.68, "magnetic_order": "none", "dimensions_of_bonding": 3, "is_polar": false, "nearest_neighbours_Å": {"Cu–P": 2.29, "Mg–Cu": 2.78, "Ca–P": 3.0}, "neighbours": {"Ca": "6 P at 3.00 Å [CaP₆ octahedron, angles 83 to 97°]", "Mg": "6 Cu at 2.78 Å and 6 P at 2.88 Å [MgP₆ octahedron]", "Cu": "3 P at 2.29 Å and 3 Mg at 2.78 Å [CuP₃ trigonal plane]", "P": "3 Cu at 2.29 Å, 3 Mg at 2.88 Å and 3 Ca at 3.00 Å"}, "shortest_distances_of_other_pairs_Å": {"Ca–Cu": 3.11, "Ca–Mg": 3.68, "Cu–Cu": 3.89, "Ca–Ca": 3.96, "Mg–Mg": 3.96}, "lowest_mixture_of_other_formulas": [{"formula": "CaCu4P2", "space_group": "P4_2/mnm", "share_of_atoms": 0.583, "formation_energy_eV_per_atom": -0.514, "structure_is_from": "the Materials Project"}, {"formula": "CaMg2P2", "space_group": "P-3m1", "share_of_atoms": 0.417, "formation_energy_eV_per_atom": -1.145, "structure_is_by_analogy": true}], "energy_above_that_mixture_meV_per_atom": 31}, "structure": {"cell": {"a": 3.964, "c": 7.356}, "sites": [["Ca", "1a", 0, 0, 0], ["Mg", "1b", 0, 0, 0.5], ["Cu", "2d", "1/3", "2/3", 0.2861], ["P", "2d", "1/3", "2/3", 0.7369]], "relaxed_in": "r²SCAN", "before_relaxation": {"source": "a calculated one, made by putting other elements into a structure from the Materials Project or the Crystallography Open Database and relaxing it with the learned potential PET-OMat", "space_group": "P-3m1", "cell": {"a": 3.982, "c": 7.374}, "sites": [["Ca", "1a", 0, 0, 0], ["Mg", "1b", 0, 0, 0.5], ["Cu", "2d", "1/3", "2/3", 0.2835], ["P", "2d", "1/3", "2/3", 0.7393]]}}, "notes_on_the_results": {"notes": ["The states at the Fermi level are averaged over about 0.1 eV. Its bands overlap so little that this average may be what gives it most of them, so they and the Sommerfeld coefficient are only rough.", "Through its 6 P, Ca shares faces with 2 Mg, edges with 6 Ca and 6 Cu, and corners with 12 Mg and 6 Cu. Through its 6 P, Mg shares faces with 2 Ca, edges with 6 Mg and 6 Cu, and corners with 12 Ca and 6 Cu. Through its 3 P, Cu shares edges with 3 Ca and 3 Mg, and corners with 3 Ca, 3 Mg and 6 Cu (Cu–P–Cu 119°).", "The formation energy is relative to fcc Ca, hcp Mg, fcc Cu and black P (measured enthalpies usually start from red P or else from white P, which lies higher).", "No lower state came from starting with parallel spins.", "It has no gap, as the valence and conduction bands overlap, by at least 0.20 eV.", "Its bands, in r²SCAN, touch or overlap only slightly, and that functional can close a real gap."]}, "run_times": {"relaxation_and_ground_state": ["The learned potential PET-MAD, first guess at the structure, which DFT may not use (6 atoms): 10 s on 4 vCPUs (AMD EPYC).", "r²SCAN single point, 5 runs (6 atoms): from 10 s (108 k-points, spin-polarised) to 16 s (375 k-points, spin-polarised, light settings) on 4 vCPUs (Intel Xeon), summing to 67 s.", "r²SCAN relaxation (6 atoms, 450 k-points, 6 steps): 26 s on 4 vCPUs (Intel Xeon).", "r²SCAN single point with band energies, 2 runs (6 atoms, 576 k-points): 14 s (bands at 8 k-points) and 28 s (bands at 292 k-points) on 4 vCPUs (Intel Xeon).", "r²SCAN single point with band energies (6 atoms, 576 k-points, bands at 846 k-points): 13 s on 16 vCPUs (Intel Xeon).", "Together these used 13 vCPU-minutes."]}}